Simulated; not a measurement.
{"material": "YRh on Ga₂AsSb(001)", "family": "metallic compounds on III–V and II–VI semiconductors", "design": {"semiconductor": "Ga2AsSb", "face": "(001)", "contact": "YRh"}, "name": "YRh on Ga₂AsSb(001)", "semiconductor": "Ga2AsSb", "semiconductor_face": "(001)", "contact": "YRh", "contact_structure": "relaxed from COD 2310893", "contact_space_group": "Pm-3m", "spin": "none, so any magnetic order is left out", "terminating_element": null, "segregated_element": null, "method": "Periodic cells of alternating semiconductor and contact, each with two interfaces and its own orientation of the contact, which takes the strain. The learned potential PET-MAD chose each cell's endings and arrangement. Our DFT code then relaxed all but the semiconductor's middle in r²SCAN (PAW, 480 eV). A barrier joins r²SCAN's Fermi level to the bulk's HSE06 band edges through the electrostatic potential in that middle, with spin–orbit coupling in the valence edge. It and the interface energy are means of the cell's two interfaces. The interface energy is against the bulk semiconductor and the strained contact, whose strain energy is the learned potential's, at the chemical potentials given, and against the pure element for any added atoms. A relaxation has settled once its forces are under 0.12 eV/Å and the next step promises under 0.03 eV, or once they are under 0.35 eV/Å and two steps have gained under 0.03 eV.", "check_against_measurements": {"summary": "This method failed its comparison with measurements on such contacts. Against 47 published barriers of cleanly laid contacts on III–V crystals, nearly all pure metals and two on an antimony-covered face, it was 0.30 eV off (root mean square), and 0.19 eV too low on average. The difference between two contacts on one crystal was 0.22 eV off, which is worse than the 0.17 eV of predicting none, though the difference between two semiconductors under one metal did beat that. These compounds, the ordered alloys and interface energies are unchecked. So these values are this method's, and aren't known to be a real contact's.", "properties": {}}, "notes": ["arsenic's chemical potential is against its layers as r²SCAN relaxed them, which lie much further apart than in grey arsenic", "every interface is clean and at 0 K; the search lets the outer 3 to 4 Å of each crystal mix, which for a reactive metal can take up most or all of the contact, as that may be only 11 Å thick", "the search is short and can miss the lowest arrangement, and the barriers have no image lowering or band bending", "the k-mesh is shifted to leave out the zone's centre, so states at a band's very edge aren't sampled; a negative barrier means that the Fermi level lies in the band, and its size is rough", "VASP supplied the band edges' small steps from the k-mesh to the true extrema, and the spin–orbit shift", "Ga₂AsSb is an ordered crystal, which stands for the alloy with equal parts", "a parent compound's calculated gap is 0.2 to 0.4 eV too narrow, so this crystal's is probably narrower than the real alloy's"], "caution": "Some of these results are doubtful; see the notes after them.", "electron_barrier_eV": -0.17, "hole_barrier_eV": 0.58, "hse06_band_gap_eV": 0.41, "interface_energy_J_per_m2": -0.29, "values_are": "means over the cells", "cells_without_a_result": 0, "barrier_standard_error_eV": 0.08, "barrier_standard_error_is": "from the 0.14 eV by which such a contact's cells usually scatter", "chemical_potentials_against_the_elements_eV": {"Ga": -0.2, "As": -0.41, "Sb": -0.41, "Y": -0.89, "Rh": -0.89}, "cells": [{"contact_face": "(111)", "contact_strains_percent": [3.7, -0.2], "area_angstrom2": 104.6, "formula": "As30Ga48Rh30Sb24Y38", "electron_barrier_eV": -0.27, "hole_barrier_eV": 0.69, "interface_energy_J_per_m2": -0.3, "rough_electron_barriers_at_the_semiconductors_upper_and_lower_faces_from_the_field_in_its_middle_eV": [-0.16, -0.39], "k_mesh": [4, 2, 1], "largest_force_eV_per_angstrom": 0.065, "relaxation_settled": true, "thickest_mixed_layer_angstrom": 1.6, "contact_atoms": 68, "contact_atoms_over_3.6_angstrom_from_the_semiconductors": 37, "structure_from_the_learned_potential": {"lattice_angstrom": [[-8.351, 0.0, 0.0], [-4.176, -12.527, 0.0], [-2.206, 2.515, 38.548]], "species": ["Rh", "Rh", "Rh", "Rh", "Rh", "Y", "Y", "Y", "Y", "Y", "Rh", "Rh", "Rh", "Rh", "Rh", "Y", "Y", "Y", "As", "As", "Y", "Y", "Y", "As", "As", "As", "As", "Y", "Ga", "Ga", "Ga", "Ga", "Ga", "Ga", "Sb", "Sb", "Sb", "Sb", "Sb", "Sb", "Ga", "Ga", "Ga", "Ga", "Ga", "Ga", "As", "As", "As", "As", "As", "As", "Ga", "Ga", "Ga", "Ga", "Ga", "Ga", "Sb", "Sb", "Sb", "Sb", "Sb", "Sb", "Ga", "Ga", "Ga", "Ga", "Ga", "Ga", "As", "As", "As", "As", "As", "As", "Ga", "Ga", "Ga", "Ga", "Ga", "Ga", "Sb", "Sb", "Sb", "Sb", "Sb", "Sb", "Ga", "Ga", "Ga", "Ga", "Ga", "Ga", "As", "As", "As", "As", "As", "As", "Ga", "Ga", "Ga", "Ga", "Ga", "Ga", "Sb", "Sb", "Sb", "Sb", "Sb", "Sb", "Ga", "Ga", "Ga", "Ga", "Ga", "Ga", "Y", "Y", "Y", "As", "As", "As", "As", "Y", "As", "As", "Y", "Y", "Rh", "Rh", "Rh", "Rh", "Rh", "Y", "Y", "Y", "Y", "Y", "Rh", "Rh", "Rh", "Rh", "Rh", "Y", "Y", "Y", "Y", "Y", "Rh", "Rh", "Rh", "Rh", "Rh", "Y", "Y", "Y", "Y", "Y", "Rh", "Rh", "Rh", "Rh", "Rh", "Y", "Y", "Y", "Y", "Y"], "cartesian_positions_angstrom": [[-8.382, -3.603, -16.283], [-8.592, -8.578, -16.455], [-4.225, -1.224, -16.298], [-4.328, -6.2, -16.358], [-4.319, -11.157, -16.236], [-9.778, -11.277, -15.436], [-9.804, -5.983, -15.471], [-1.364, -1.137, -15.436], [-6.25, -8.826, -15.287], [-5.626, -3.735, -15.314], [-6.981, -6.159, -14.74], [-2.773, -3.471, -14.49], [-10.184, -8.754, -14.246], [-6.99, -11.577, -14.469], [-6.982, -1.141, -14.487], [-4.159, -1.351, -13.329], [-4.165, -6.887, -13.521], [-4.168, -10.825, -13.352], [-2.1, -5.086, -12.702], [-6.298, -5.024, -12.603], [-8.363, -3.036, -12.927], [-8.395, -7.038, -12.602], [-8.411, -10.461, -12.411], [-6.376, 0.02, -12.114], [-6.099, -8.708, -12.066], [-6.18, -12.386, -12.02], [-10.723, -8.704, -11.841], [-4.13, -4.092, -11.047], [-2.112, -2.033, -10.732], [-6.162, -6.624, -10.587], [-6.219, -2.09, -10.692], [-2.179, -6.577, -10.518], [-10.601, -10.686, -10.355], [-6.141, -10.555, -10.379], [-8.331, -6.29, -9.004], [-8.35, -2.041, -9.039], [-8.367, -10.428, -8.913], [-4.197, -6.265, -8.819], [-4.158, -1.917, -8.876], [-4.2, -10.499, -8.7], [-8.355, -8.321, -7.32], [-8.348, -4.11, -7.378], [-4.174, -8.372, -7.2], [-4.176, -4.024, -7.245], [-8.346, -12.448, -7.23], [-0.006, -0.111, -7.244], [-10.439, -8.351, -5.906], [-2.088, -4.176, -5.906], [-6.264, -8.351, -5.906], [-6.264, -4.176, -5.906], [-10.439, -12.527, -5.906], [-6.264, -12.527, -5.906], [-10.439, -10.439, -4.532], [-10.439, -6.264, -4.532], [-6.264, -10.439, -4.532], [-6.264, -6.264, -4.532], [-6.264, -2.088, -4.532], [-2.088, -2.088, -4.532], [-8.351, -10.439, -2.952], [-8.351, -6.264, -2.952], [-4.176, -10.439, -2.952], [-4.176, -6.264, -2.952], [-4.176, -2.088, -2.952], [-8.351, -2.088, -2.952], [-8.351, -8.351, -1.374], [-8.351, -4.176, -1.374], [-4.176, -8.351, -1.374], [-4.176, -4.176, -1.374], [-8.351, -12.527, -1.374], [0.0, 0.0, -1.374], [-10.439, -8.351, -0.0], [-2.088, -4.176, -0.0], [-6.264, -8.351, -0.0], [-6.264, -4.176, -0.0], [-10.439, -12.527, -0.0], [-6.264, -12.527, -0.0], [-10.439, -10.439, 1.374], [-10.439, -6.264, 1.374], [-6.264, -10.439, 1.374], [-6.264, -6.264, 1.374], [-6.264, -2.088, 1.374], [-2.088, -2.088, 1.374], [-8.351, -10.439, 2.953], [-8.351, -6.264, 2.953], [-4.176, -10.439, 2.953], [-4.176, -6.264, 2.953], [-4.176, -2.088, 2.953], [-8.351, -2.088, 2.953], [-8.351, -8.351, 4.532], [-8.351, -4.176, 4.532], [-4.176, -8.351, 4.532], [-4.176, -4.176, 4.532], [-8.351, -12.527, 4.532], [0.0, 0.0, 4.532], [-10.439, -8.351, 5.905], [-2.088, -4.176, 5.905], [-6.264, -8.351, 5.905], [-6.264, -4.176, 5.905], [-10.439, -12.527, 5.905], [-6.264, -12.527, 5.905], [-10.466, -10.459, 7.275], [-10.443, -6.235, 7.284], [-6.266, -10.426, 7.273], [-6.241, -6.292, 7.206], [-6.252, -2.092, 7.298], [-2.124, -2.083, 7.292], [-8.277, -6.279, 8.855], [-4.235, -6.165, 8.871], [-8.362, -2.018, 8.888], [-8.375, -10.427, 8.958], [-4.191, -10.404, 8.927], [-4.191, -2.006, 9.044], [-5.127, -4.13, 10.32], [-7.701, -4.132, 10.269], [-3.425, -8.247, 10.284], [-9.234, -8.311, 10.335], [-11.862, -12.504, 10.432], [-9.364, -12.464, 10.42], [-6.588, -10.927, 11.773], [-6.582, -6.8, 11.817], [-2.43, -2.615, 12.274], [-4.435, -9.058, 12.402], [-4.406, -4.888, 12.626], [-8.626, -4.717, 12.516], [-0.496, -0.407, 12.62], [-10.668, -6.804, 13.013], [-8.545, -8.918, 12.69], [-4.275, -0.446, 12.71], [-6.459, -2.863, 13.068], [-10.651, -11.086, 13.253], [-6.372, -8.627, 13.846], [-7.946, -11.043, 14.466], [-3.648, -3.502, 14.576], [-3.664, -8.626, 14.688], [-7.758, -1.215, 14.679], [-5.201, -11.22, 15.222], [-5.139, -6.196, 15.249], [-9.213, -3.733, 15.284], [-9.184, -8.662, 15.499], [-4.952, -1.063, 15.467], [-10.691, -11.129, 16.269], [-6.494, -3.593, 16.328], [-2.353, -6.224, 16.268], [-2.249, -1.245, 16.408], [-6.459, -8.715, 16.507], [-7.877, -1.16, 17.376], [-7.841, -11.169, 17.364], [-3.725, -8.693, 17.398], [-7.89, -6.15, 17.391], [-3.708, -3.714, 17.311], [-5.104, -11.195, 18.242], [-9.24, -8.68, 18.34], [-5.179, -6.18, 18.286], [-9.282, -3.715, 18.21], [-5.08, -1.137, 18.338], [-6.458, -3.674, 19.268], [-2.312, -1.171, 19.264], [-10.657, -11.188, 19.243], [-6.47, -8.653, 19.365], [-2.41, -6.184, 19.253], [-7.851, -1.143, 20.278], [-7.864, -11.191, 20.242], [-3.716, -8.662, 20.303], [-7.963, -6.188, 20.278], [-3.742, -3.674, 20.23], [-5.264, -6.143, 21.449], [-9.258, -3.654, 21.071], [-5.084, -1.108, 21.203], [-5.035, -11.231, 21.197], [-9.285, -8.725, 21.165]]}, "structure_relaxed_in_r2scan": {"lattice_angstrom": [[-8.351, 0.0, 0.0], [-4.176, -12.527, 0.0], [-2.222, 2.496, 38.569]], "species": ["Rh", "Rh", "Rh", "Rh", "Rh", "Y", "Y", "Y", "Y", "Y", "Rh", "Rh", "Rh", "Rh", "Rh", "Y", "Y", "Y", "As", "As", "Y", "Y", "Y", "As", "As", "As", "As", "Y", "Ga", "Ga", "Ga", "Ga", "Ga", "Ga", "Sb", "Sb", "Sb", "Sb", "Sb", "Sb", "Ga", "Ga", "Ga", "Ga", "Ga", "Ga", "As", "As", "As", "As", "As", "As", "Ga", "Ga", "Ga", "Ga", "Ga", "Ga", "Sb", "Sb", "Sb", "Sb", "Sb", "Sb", "Ga", "Ga", "Ga", "Ga", "Ga", "Ga", "As", "As", "As", "As", "As", "As", "Ga", "Ga", "Ga", "Ga", "Ga", "Ga", "Sb", "Sb", "Sb", "Sb", "Sb", "Sb", "Ga", "Ga", "Ga", "Ga", "Ga", "Ga", "As", "As", "As", "As", "As", "As", "Ga", "Ga", "Ga", "Ga", "Ga", "Ga", "Sb", "Sb", "Sb", "Sb", "Sb", "Sb", "Ga", "Ga", "Ga", "Ga", "Ga", "Ga", "Y", "Y", "Y", "As", "As", "As", "As", "Y", "As", "As", "Y", "Y", "Rh", "Rh", "Rh", "Rh", "Rh", "Y", "Y", "Y", "Y", "Y", "Rh", "Rh", "Rh", "Rh", "Rh", "Y", "Y", "Y", "Y", "Y", "Rh", "Rh", "Rh", "Rh", "Rh", "Y", "Y", "Y", "Y", "Y", "Rh", "Rh", "Rh", "Rh", "Rh", "Y", "Y", "Y", "Y", "Y"], "cartesian_positions_angstrom": [[-8.387, -3.624, -16.373], [-8.588, -8.561, -16.437], [-4.22, -1.229, -16.318], [-4.313, -6.231, -16.351], [-4.289, -11.163, -16.217], [-9.785, -11.276, -15.442], [-9.802, -5.95, -15.493], [-1.359, -1.173, -15.397], [-6.19, -8.814, -15.322], [-5.652, -3.763, -15.328], [-7.033, -6.163, -14.75], [-2.842, -3.463, -14.484], [-10.194, -8.769, -14.272], [-6.996, -11.586, -14.484], [-6.997, -1.194, -14.482], [-4.189, -1.367, -13.354], [-4.13, -6.866, -13.539], [-4.195, -10.82, -13.315], [-2.065, -5.038, -12.7], [-6.28, -5.042, -12.606], [-8.284, -2.997, -12.778], [-8.404, -7.061, -12.675], [-8.399, -10.484, -12.445], [-6.395, 0.022, -12.141], [-6.105, -8.711, -12.08], [-6.19, -12.437, -12.004], [-10.732, -8.695, -11.827], [-4.142, -4.085, -11.086], [-2.123, -2.023, -10.655], [-6.18, -6.644, -10.589], [-6.175, -1.994, -10.625], [-2.184, -6.571, -10.532], [-10.612, -10.694, -10.365], [-6.144, -10.568, -10.391], [-8.341, -6.3, -9.009], [-8.335, -2.039, -9.033], [-8.37, -10.447, -8.917], [-4.203, -6.275, -8.834], [-4.145, -1.936, -8.817], [-4.207, -10.493, -8.709], [-8.36, -8.331, -7.338], [-8.342, -4.121, -7.395], [-4.174, -8.371, -7.211], [-4.18, -4.065, -7.265], [-8.344, -12.439, -7.222], [-0.006, -0.109, -7.252], [-10.439, -8.351, -5.906], [-2.088, -4.176, -5.906], [-6.264, -8.351, -5.906], [-6.264, -4.176, -5.906], [-10.439, -12.527, -5.906], [-6.264, -12.527, -5.906], [-10.439, -10.439, -4.532], [-10.439, -6.264, -4.532], [-6.264, -10.439, -4.532], [-6.264, -6.264, -4.532], [-6.264, -2.088, -4.532], [-2.088, -2.088, -4.532], [-8.351, -10.439, -2.952], [-8.351, -6.264, -2.952], [-4.176, -10.439, -2.952], [-4.176, -6.264, -2.952], [-4.176, -2.088, -2.952], [-8.351, -2.088, -2.952], [-8.351, -8.351, -1.374], [-8.351, -4.176, -1.374], [-4.176, -8.351, -1.374], [-4.176, -4.176, -1.374], [-8.351, -12.527, -1.374], [0.0, 0.0, -1.374], [-10.439, -8.351, -0.0], [-2.088, -4.176, -0.0], [-6.264, -8.351, -0.0], [-6.264, -4.176, -0.0], [-10.439, -12.527, -0.0], [-6.264, -12.527, -0.0], [-10.439, -10.439, 1.374], [-10.439, -6.264, 1.374], [-6.264, -10.439, 1.374], [-6.264, -6.264, 1.374], [-6.264, -2.088, 1.374], [-2.088, -2.088, 1.374], [-8.351, -10.439, 2.953], [-8.351, -6.264, 2.953], [-4.176, -10.439, 2.953], [-4.176, -6.264, 2.953], [-4.176, -2.088, 2.953], [-8.351, -2.088, 2.953], [-8.351, -8.351, 4.532], [-8.351, -4.176, 4.532], [-4.176, -8.351, 4.532], [-4.176, -4.176, 4.532], [-8.351, -12.527, 4.532], [0.0, 0.0, 4.532], [-10.439, -8.351, 5.905], [-2.088, -4.176, 5.905], [-6.264, -8.351, 5.905], [-6.264, -4.176, 5.905], [-10.439, -12.527, 5.905], [-6.264, -12.527, 5.905], [-10.468, -10.459, 7.278], [-10.455, -6.22, 7.293], [-6.28, -10.429, 7.29], [-6.26, -6.302, 7.219], [-6.266, -2.091, 7.287], [-2.13, -2.083, 7.312], [-8.308, -6.272, 8.841], [-4.245, -6.182, 8.868], [-8.364, -2.007, 8.889], [-8.381, -10.397, 8.936], [-4.195, -10.397, 8.913], [-4.221, -1.995, 8.993], [-5.108, -4.117, 10.302], [-7.7, -4.132, 10.258], [-3.452, -8.269, 10.307], [-9.236, -8.297, 10.342], [-11.865, -12.491, 10.437], [-9.345, -12.445, 10.408], [-6.594, -10.884, 11.844], [-6.516, -6.753, 11.829], [-2.37, -2.557, 12.386], [-4.435, -9.036, 12.448], [-4.348, -4.858, 12.6], [-8.589, -4.707, 12.495], [-0.439, -0.353, 12.65], [-10.633, -6.774, 13.09], [-8.538, -8.862, 12.681], [-4.29, -0.409, 12.677], [-6.409, -2.864, 13.051], [-10.65, -11.039, 13.288], [-6.39, -8.556, 13.86], [-7.914, -11.033, 14.443], [-3.586, -3.499, 14.59], [-3.632, -8.612, 14.701], [-7.737, -1.312, 14.683], [-5.19, -11.234, 15.228], [-5.14, -6.196, 15.258], [-9.17, -3.777, 15.304], [-9.177, -8.66, 15.505], [-4.924, -1.072, 15.454], [-10.68, -11.123, 16.27], [-6.47, -3.624, 16.357], [-2.338, -6.233, 16.279], [-2.23, -1.257, 16.41], [-6.466, -8.707, 16.517], [-7.859, -1.159, 17.376], [-7.834, -11.162, 17.379], [-3.729, -8.703, 17.411], [-7.873, -6.182, 17.388], [-3.697, -3.728, 17.329], [-5.101, -11.194, 18.272], [-9.247, -8.69, 18.363], [-5.161, -6.181, 18.335], [-9.263, -3.725, 18.228], [-5.081, -1.152, 18.336], [-6.464, -3.682, 19.281], [-2.324, -1.176, 19.245], [-10.659, -11.2, 19.249], [-6.483, -8.66, 19.39], [-2.408, -6.214, 19.282], [-7.868, -1.159, 20.273], [-7.864, -11.207, 20.261], [-3.72, -8.699, 20.299], [-7.973, -6.202, 20.269], [-3.741, -3.682, 20.228], [-5.264, -6.158, 21.462], [-9.282, -3.677, 21.068], [-5.108, -1.116, 21.214], [-5.048, -11.26, 21.212], [-9.291, -8.755, 21.203]]}}, {"contact_face": "(110)", "contact_strains_percent": [5.9, -0.2], "area_angstrom2": 104.6, "formula": "As30Ga53Rh36Sb25Y39", "electron_barrier_eV": -0.14, "hole_barrier_eV": 0.55, "interface_energy_J_per_m2": -0.36, "depth_of_the_deepest_atom_whose_bonding_differs_from_the_bulks_angstrom": 5.7, "k_mesh": [4, 2, 1], "largest_force_eV_per_angstrom": 0.06, "relaxation_settled": true, "thickest_mixed_layer_angstrom": 5.9, "contact_atoms": 75, "contact_atoms_over_3.6_angstrom_from_the_semiconductors": 23, "structure_from_the_learned_potential": {"lattice_angstrom": [[8.351, 0.0, 0.0], [0.0, 12.527, 0.0], [2.559, 0.871, 40.189]], "species": ["Y", "Y", "Rh", "Rh", "Y", "Rh", "Rh", "Rh", "Rh", "Y", "Y", "Y", "Ga", "Ga", "As", "Rh", "Y", "As", "Rh", "Y", "Rh", "Rh", "Y", "As", "Y", "Rh", "As", "Ga", "Rh", "Ga", "Ga", "As", "Y", "Y", "Y", "As", "Y", "Ga", "Ga", "Ga", "Ga", "Ga", "Ga", "Sb", "Sb", "Sb", "Sb", "Sb", "Sb", "Ga", "Ga", "Ga", "Ga", "Ga", "Ga", "As", "As", "As", "As", "As", "As", "Ga", "Ga", "Ga", "Ga", "Ga", "Ga", "Sb", "Sb", "Sb", "Sb", "Sb", "Sb", "Ga", "Ga", "Ga", "Ga", "Ga", "Ga", "As", "As", "As", "As", "As", "As", "Ga", "Ga", "Ga", "Ga", "Ga", "Ga", "Sb", "Sb", "Sb", "Sb", "Sb", "Sb", "Ga", "Ga", "Ga", "Ga", "Ga", "Ga", "As", "As", "As", "As", "As", "As", "Ga", "Ga", "Ga", "Ga", "Ga", "Ga", "Sb", "Sb", "Sb", "Sb", "Y", "Sb", "Sb", "Ga", "Ga", "Ga", "Ga", "Ga", "Ga", "As", "As", "Rh", "Rh", "Rh", "Sb", "Y", "Y", "As", "Y", "Y", "Y", "Y", "Rh", "As", "Rh", "Rh", "As", "As", "Rh", "Y", "Y", "Y", "Y", "Y", "Rh", "Rh", "Rh", "Rh", "Rh", "Y", "Y", "Rh", "Y", "Rh", "Y", "Rh", "Y", "Rh", "Y", "Rh", "Y", "Rh", "Y", "Rh", "Y", "Rh", "Y", "Rh", "Y", "Rh", "Y", "Rh", "Y", "Rh"], "cartesian_positions_angstrom": [[8.231, 7.74, -17.06], [8.047, 1.453, -17.235], [8.202, 4.632, -17.106], [2.51, 2.626, -17.084], [2.676, 12.182, -16.936], [0.02, 11.081, -16.918], [2.38, 9.349, -16.665], [5.373, 0.72, -16.922], [5.615, 6.546, -16.86], [5.5, 3.71, -16.854], [2.512, 5.535, -16.646], [5.673, 10.238, -16.588], [3.989, 7.925, -15.538], [0.76, 3.236, -15.268], [0.07, 9.563, -14.902], [1.018, 0.691, -14.912], [7.516, 5.72, -14.533], [4.792, 12.252, -14.575], [6.273, 8.266, -14.554], [3.442, 2.194, -14.529], [1.663, 7.56, -14.386], [4.176, 5.791, -14.29], [2.73, 10.338, -13.925], [5.606, 3.834, -13.84], [7.017, 1.382, -13.684], [8.288, 11.202, -13.127], [1.962, 5.366, -13.224], [5.841, 10.365, -13.065], [1.444, 2.888, -12.9], [4.942, 7.561, -12.603], [1.526, 0.428, -12.443], [2.597, 8.373, -11.87], [8.071, 8.463, -12.076], [4.095, 4.257, -11.471], [4.238, 12.488, -11.295], [7.01, 12.212, -11.272], [8.373, 4.277, -11.136], [1.71, 10.724, -11.006], [6.318, 2.239, -10.717], [2.106, 6.373, -10.476], [6.219, 6.25, -10.761], [2.025, 2.099, -10.529], [5.946, 9.82, -10.444], [8.238, 10.376, -9.005], [8.262, 6.409, -8.868], [4.211, 2.078, -8.918], [3.822, 10.417, -8.959], [4.253, 6.28, -8.883], [-0.039, 2.059, -8.846], [-0.008, -0.092, -7.3], [8.355, 4.187, -7.29], [8.379, 8.469, -7.234], [4.181, 12.435, -7.274], [4.175, 4.218, -7.251], [4.164, 8.391, -7.28], [6.264, 0.0, -5.906], [6.264, 4.176, -5.906], [6.264, 8.351, -5.906], [2.088, 12.527, -5.906], [2.088, 4.176, -5.906], [2.088, 8.351, -5.906], [6.264, 10.439, -4.532], [6.264, 2.088, -4.532], [6.264, 6.264, -4.532], [2.088, 10.439, -4.532], [2.088, 2.088, -4.532], [2.088, 6.264, -4.532], [0.0, 10.439, -2.952], [8.351, 2.088, -2.952], [0.0, 6.264, -2.952], [4.176, 10.439, -2.952], [4.176, 2.088, -2.952], [4.176, 6.264, -2.952], [0.0, 0.0, -1.374], [8.351, 4.176, -1.374], [8.351, 8.351, -1.374], [4.176, 12.527, -1.374], [4.176, 4.176, -1.374], [4.176, 8.351, -1.374], [6.264, 0.0, -0.0], [6.264, 4.176, -0.0], [6.264, 8.351, -0.0], [2.088, 12.527, -0.0], [2.088, 4.176, -0.0], [2.088, 8.351, -0.0], [6.264, 10.439, 1.374], [6.264, 2.088, 1.374], [6.264, 6.264, 1.374], [2.088, 10.439, 1.374], [2.088, 2.088, 1.374], [2.088, 6.264, 1.374], [0.0, 10.439, 2.953], [8.351, 2.088, 2.953], [0.0, 6.264, 2.953], [4.176, 10.439, 2.953], [4.176, 2.088, 2.953], [4.176, 6.264, 2.953], [0.0, 0.0, 4.532], [8.351, 4.176, 4.532], [8.351, 8.351, 4.532], [4.176, 12.527, 4.532], [4.176, 4.176, 4.532], [4.176, 8.351, 4.532], [6.264, 0.0, 5.905], [6.264, 4.176, 5.905], [6.264, 8.351, 5.905], [2.088, 12.527, 5.905], [2.088, 4.176, 5.905], [2.088, 8.351, 5.905], [6.24, 10.411, 7.408], [6.27, 2.084, 7.221], [6.341, 6.283, 7.194], [1.943, 10.314, 7.431], [2.15, 2.123, 7.188], [2.046, 6.262, 7.249], [4.227, 6.282, 8.661], [8.33, 6.508, 8.85], [8.383, 2.165, 8.8], [4.237, 2.037, 8.902], [2.116, 12.46, 9.489], [4.161, 10.276, 9.138], [8.075, 10.516, 9.443], [0.082, 4.349, 10.269], [4.222, 4.279, 10.257], [3.605, 7.918, 10.551], [0.596, 8.307, 10.787], [7.941, 0.476, 10.92], [4.932, 0.252, 11.018], [2.2, 4.83, 11.67], [6.287, 3.982, 11.686], [6.606, 11.279, 12.046], [2.171, 7.35, 12.431], [6.429, 1.597, 12.472], [2.333, 0.124, 12.633], [4.087, 10.13, 12.421], [8.057, 6.194, 13.131], [6.522, 8.643, 12.74], [0.474, 2.687, 13.144], [0.532, 10.121, 13.35], [4.015, 2.681, 13.344], [4.629, 6.59, 13.736], [4.774, 12.415, 14.021], [7.212, 12.45, 14.14], [2.272, 4.895, 14.095], [6.321, 4.264, 14.122], [2.647, 8.678, 14.504], [2.101, 2.769, 15.51], [0.126, 4.164, 15.767], [6.632, 8.814, 15.981], [6.492, 2.155, 16.063], [1.019, 0.108, 16.085], [1.19, 6.738, 16.217], [3.831, 10.792, 16.154], [6.595, 6.037, 16.131], [1.03, 9.748, 16.252], [3.909, 1.232, 16.292], [3.95, 7.696, 16.378], [6.497, 11.729, 16.379], [4.099, 4.674, 16.465], [5.349, 6.833, 18.722], [7.992, 7.787, 18.506], [5.184, 0.279, 18.66], [7.946, 1.25, 18.473], [2.452, 8.774, 18.654], [5.214, 9.746, 18.614], [7.852, 4.553, 18.411], [2.436, 5.713, 18.566], [2.313, 2.405, 18.476], [5.188, 3.255, 18.572], [7.914, 10.698, 18.666], [2.37, 11.827, 18.505], [3.796, 4.549, 20.761], [6.572, 5.568, 21.037], [3.789, 10.844, 20.958], [6.597, 11.773, 21.124], [0.929, 6.617, 20.794], [3.853, 7.614, 20.969], [6.629, 2.48, 20.858], [0.94, 3.571, 20.762], [0.936, 0.291, 20.825], [3.75, 1.374, 20.839], [6.58, 8.783, 21.336], [0.983, 9.789, 21.02]]}, "structure_relaxed_in_r2scan": {"lattice_angstrom": [[8.351, 0.0, 0.0], [0.0, 12.527, 0.0], [2.609, 0.9, 40.227]], "species": ["Y", "Y", "Rh", "Rh", "Y", "Rh", "Rh", "Rh", "Rh", "Y", "Y", "Y", "Ga", "Ga", "As", "Rh", "Y", "As", "Rh", "Y", "Rh", "Rh", "Y", "As", "Y", "Rh", "As", "Ga", "Rh", "Ga", "Ga", "As", "Y", "Y", "Y", "As", "Y", "Ga", "Ga", "Ga", "Ga", "Ga", "Ga", "Sb", "Sb", "Sb", "Sb", "Sb", "Sb", "Ga", "Ga", "Ga", "Ga", "Ga", "Ga", "As", "As", "As", "As", "As", "As", "Ga", "Ga", "Ga", "Ga", "Ga", "Ga", "Sb", "Sb", "Sb", "Sb", "Sb", "Sb", "Ga", "Ga", "Ga", "Ga", "Ga", "Ga", "As", "As", "As", "As", "As", "As", "Ga", "Ga", "Ga", "Ga", "Ga", "Ga", "Sb", "Sb", "Sb", "Sb", "Sb", "Sb", "Ga", "Ga", "Ga", "Ga", "Ga", "Ga", "As", "As", "As", "As", "As", "As", "Ga", "Ga", "Ga", "Ga", "Ga", "Ga", "Sb", "Sb", "Sb", "Sb", "Y", "Sb", "Sb", "Ga", "Ga", "Ga", "Ga", "Ga", "Ga", "As", "As", "Rh", "Rh", "Rh", "Sb", "Y", "Y", "As", "Y", "Y", "Y", "Y", "Rh", "As", "Rh", "Rh", "As", "As", "Rh", "Y", "Y", "Y", "Y", "Y", "Rh", "Rh", "Rh", "Rh", "Rh", "Y", "Y", "Rh", "Y", "Rh", "Y", "Rh", "Y", "Rh", "Y", "Rh", "Y", "Rh", "Y", "Rh", "Y", "Rh", "Y", "Rh", "Y", "Rh", "Y", "Rh", "Y", "Rh"], "cartesian_positions_angstrom": [[8.214, 7.719, -17.092], [8.055, 1.471, -17.283], [8.171, 4.624, -17.152], [2.5, 2.621, -17.106], [2.697, 12.177, -16.971], [0.041, 11.096, -16.961], [2.43, 9.374, -16.667], [5.424, 0.772, -17.018], [5.56, 6.521, -16.89], [5.45, 3.688, -16.853], [2.477, 5.519, -16.696], [5.686, 10.188, -16.62], [4.0, 7.876, -15.51], [0.753, 3.26, -15.318], [0.153, 9.593, -14.951], [1.006, 0.699, -14.957], [7.448, 5.722, -14.576], [4.899, 12.279, -14.732], [6.352, 8.313, -14.582], [3.419, 2.156, -14.502], [1.662, 7.55, -14.404], [3.986, 5.622, -14.34], [2.767, 10.422, -13.964], [5.583, 3.826, -13.804], [7.038, 1.388, -13.695], [8.267, 11.226, -13.163], [1.828, 5.418, -13.144], [5.806, 10.321, -13.014], [1.339, 2.932, -12.954], [4.839, 7.427, -12.824], [1.621, 0.448, -12.517], [2.601, 8.383, -11.938], [8.096, 8.485, -12.141], [4.147, 4.359, -11.479], [4.248, 12.388, -11.22], [6.987, 12.211, -11.339], [8.244, 4.328, -11.19], [1.619, 10.774, -11.064], [6.286, 2.231, -10.629], [2.091, 6.404, -10.477], [6.2, 6.688, -10.624], [2.023, 2.164, -10.61], [5.928, 9.602, -10.361], [8.21, 10.382, -9.012], [8.308, 6.373, -8.826], [4.164, 2.07, -8.928], [3.791, 10.345, -8.93], [4.215, 6.313, -8.856], [-0.014, 2.066, -8.857], [-0.014, -0.086, -7.316], [8.364, 4.164, -7.287], [8.388, 8.475, -7.249], [4.182, 12.411, -7.308], [4.182, 4.194, -7.282], [4.158, 8.38, -7.234], [6.264, 0.0, -5.906], [6.264, 4.176, -5.906], [6.264, 8.351, -5.906], [2.088, 12.527, -5.906], [2.088, 4.176, -5.906], [2.088, 8.351, -5.906], [6.264, 10.439, -4.532], [6.264, 2.088, -4.532], [6.264, 6.264, -4.532], [2.088, 10.439, -4.532], [2.088, 2.088, -4.532], [2.088, 6.264, -4.532], [0.0, 10.439, -2.952], [8.351, 2.088, -2.952], [0.0, 6.264, -2.952], [4.176, 10.439, -2.952], [4.176, 2.088, -2.952], [4.176, 6.264, -2.952], [0.0, 0.0, -1.374], [8.351, 4.176, -1.374], [8.351, 8.351, -1.374], [4.176, 12.527, -1.374], [4.176, 4.176, -1.374], [4.176, 8.351, -1.374], [6.264, 0.0, -0.0], [6.264, 4.176, -0.0], [6.264, 8.351, -0.0], [2.088, 12.527, -0.0], [2.088, 4.176, -0.0], [2.088, 8.351, -0.0], [6.264, 10.439, 1.374], [6.264, 2.088, 1.374], [6.264, 6.264, 1.374], [2.088, 10.439, 1.374], [2.088, 2.088, 1.374], [2.088, 6.264, 1.374], [0.0, 10.439, 2.953], [8.351, 2.088, 2.953], [0.0, 6.264, 2.953], [4.176, 10.439, 2.953], [4.176, 2.088, 2.953], [4.176, 6.264, 2.953], [0.0, 0.0, 4.532], [8.351, 4.176, 4.532], [8.351, 8.351, 4.532], [4.176, 12.527, 4.532], [4.176, 4.176, 4.532], [4.176, 8.351, 4.532], [6.264, 0.0, 5.905], [6.264, 4.176, 5.905], [6.264, 8.351, 5.905], [2.088, 12.527, 5.905], [2.088, 4.176, 5.905], [2.088, 8.351, 5.905], [6.216, 10.41, 7.448], [6.266, 2.086, 7.222], [6.338, 6.285, 7.203], [1.893, 10.327, 7.449], [2.142, 2.112, 7.194], [2.047, 6.259, 7.251], [4.227, 6.228, 8.666], [8.332, 6.499, 8.85], [8.378, 2.152, 8.768], [4.222, 1.97, 8.875], [2.092, 12.411, 9.618], [4.1, 10.221, 9.119], [7.975, 10.514, 9.536], [0.067, 4.324, 10.265], [4.204, 4.197, 10.255], [3.697, 7.856, 10.598], [0.564, 8.295, 10.826], [7.956, 0.504, 10.975], [4.908, 0.267, 11.121], [2.196, 4.863, 11.676], [6.286, 3.96, 11.706], [6.623, 11.232, 12.016], [2.184, 7.328, 12.422], [6.439, 1.61, 12.546], [2.39, 0.102, 12.78], [4.098, 10.11, 12.396], [8.062, 6.211, 13.168], [6.534, 8.624, 12.766], [0.519, 2.678, 13.185], [0.55, 10.123, 13.39], [4.064, 2.673, 13.396], [4.63, 6.519, 13.693], [4.809, 12.374, 14.006], [7.282, 12.442, 14.148], [2.266, 4.875, 14.079], [6.369, 4.228, 14.142], [2.66, 8.662, 14.496], [2.147, 2.785, 15.53], [0.147, 4.095, 15.821], [6.623, 8.778, 15.955], [6.501, 2.119, 16.074], [1.031, 0.118, 16.128], [1.212, 6.705, 16.238], [3.82, 10.756, 16.116], [6.652, 6.026, 16.102], [1.022, 9.696, 16.247], [3.931, 1.2, 16.277], [3.972, 7.661, 16.354], [6.498, 11.657, 16.372], [4.146, 4.673, 16.494], [5.401, 6.877, 18.746], [8.027, 7.78, 18.515], [5.173, 0.267, 18.644], [7.963, 1.249, 18.49], [2.47, 8.779, 18.64], [5.217, 9.757, 18.608], [7.856, 4.544, 18.419], [2.466, 5.702, 18.577], [2.325, 2.414, 18.493], [5.201, 3.269, 18.607], [7.904, 10.671, 18.665], [2.389, 11.775, 18.513], [3.828, 4.581, 20.767], [6.602, 5.556, 21.031], [3.822, 10.848, 20.979], [6.617, 11.788, 21.098], [0.935, 6.618, 20.793], [3.863, 7.647, 20.959], [6.657, 2.483, 20.851], [0.964, 3.572, 20.766], [0.971, 0.268, 20.817], [3.776, 1.383, 20.838], [6.612, 8.808, 21.384], [1.012, 9.778, 21.005]]}}, {"contact_face": "(110)", "contact_strains_percent": [5.9, -0.2], "area_angstrom2": 104.6, "formula": "As30Ga51Rh33Sb24Y37", "electron_barrier_eV": -0.1, "hole_barrier_eV": 0.52, "interface_energy_J_per_m2": -0.2, "rough_electron_barriers_at_the_semiconductors_upper_and_lower_faces_from_the_field_in_its_middle_eV": [0.03, -0.24], "k_mesh": [4, 2, 1], "largest_force_eV_per_angstrom": 0.046, "relaxation_settled": true, "thickest_mixed_layer_angstrom": 4.0, "contact_atoms": 70, "contact_atoms_over_3.6_angstrom_from_the_semiconductors": 30, "structure_from_the_learned_potential": {"lattice_angstrom": [[4.176, 4.176, 0.0], [-12.527, 12.527, 0.0], [3.529, -2.028, 39.319]], "species": ["Rh", "Y", "Y", "Rh", "Y", "Rh", "Rh", "Rh", "Y", "Rh", "Y", "Y", "Ga", "Ga", "Rh", "Rh", "Rh", "As", "Rh", "Rh", "Y", "Y", "Y", "Y", "As", "Y", "Y", "As", "As", "As", "As", "Ga", "Y", "Ga", "Ga", "Ga", "Ga", "Ga", "Ga", "Sb", "Sb", "Sb", "Sb", "Sb", "Sb", "Ga", "Ga", "Ga", "Ga", "Ga", "Ga", "As", "As", "As", "As", "As", "As", "Ga", "Ga", "Ga", "Ga", "Ga", "Ga", "Sb", "Sb", "Sb", "Sb", "Sb", "Sb", "Ga", "Ga", "Ga", "Ga", "Ga", "Ga", "As", "As", "As", "As", "As", "As", "Ga", "Ga", "Ga", "Ga", "Ga", "Ga", "Sb", "Sb", "Sb", "Sb", "Sb", "Sb", "Ga", "Ga", "Ga", "Ga", "Ga", "Ga", "As", "As", "As", "As", "As", "As", "Ga", "Ga", "Ga", "Ga", "Ga", "Ga", "Sb", "Sb", "Sb", "Sb", "Sb", "Sb", "Ga", "Ga", "Ga", "Ga", "Ga", "Ga", "As", "Y", "Y", "As", "As", "As", "As", "Y", "Y", "Y", "Y", "As", "Rh", "Rh", "Rh", "Rh", "Y", "Rh", "Y", "Y", "Y", "Y", "Y", "Rh", "Rh", "Rh", "Rh", "Rh", "Rh", "Rh", "Rh", "Rh", "Rh", "Rh", "Y", "Y", "Y", "Y", "Y", "Y", "Rh", "Rh", "Rh", "Rh", "Rh", "Rh", "Y", "Y", "Y", "Y", "Y", "Y"], "cartesian_positions_angstrom": [[-1.654, 8.988, -16.63], [-9.734, 12.615, -16.628], [-3.004, 11.368, -16.823], [-5.07, 9.308, -16.652], [3.465, 4.793, -16.477], [1.319, 2.814, -16.412], [-8.556, 9.887, -16.534], [-1.892, 3.123, -16.293], [-0.154, 5.514, -16.33], [-7.649, 14.622, -16.375], [-6.394, 11.927, -16.446], [-3.52, 6.84, -16.351], [-3.876, 4.117, -15.255], [-6.864, 9.334, -14.815], [-5.766, 7.064, -14.523], [-1.925, 5.154, -14.23], [1.675, 4.765, -14.196], [-11.103, 12.592, -14.175], [-1.814, 7.972, -14.126], [-8.38, 12.369, -14.131], [-9.326, 14.978, -13.938], [-0.4, 2.76, -13.827], [-9.906, 9.922, -13.811], [-3.958, 9.706, -13.75], [-6.366, 11.288, -13.088], [-4.126, 6.036, -12.64], [0.09, 6.43, -12.568], [-6.496, 7.805, -12.159], [2.556, 4.597, -11.867], [-1.937, 4.286, -11.759], [-2.173, 8.174, -11.71], [-11.477, 12.773, -11.686], [-8.386, 12.509, -11.354], [-6.401, 14.651, -10.824], [-6.351, 9.952, -10.86], [2.162, 2.365, -10.698], [-2.199, 10.28, -10.391], [-1.893, 2.291, -10.247], [-2.08, 6.218, -10.166], [-8.424, 10.39, -9.056], [-8.322, 14.625, -8.922], [-4.372, 10.393, -8.992], [-4.271, 6.254, -8.776], [0.097, 6.275, -8.764], [0.227, 2.173, -8.816], [-8.381, 8.31, -7.337], [-8.346, 12.486, -7.323], [-4.179, 4.187, -7.222], [-4.191, 8.408, -7.278], [0.015, 0.027, -7.283], [0.014, 4.18, -7.209], [-6.264, 12.527, -5.906], [-10.439, 12.527, -5.906], [-2.088, 8.351, -5.906], [-6.264, 8.351, -5.906], [2.088, 4.176, -5.906], [-2.088, 4.176, -5.906], [-6.264, 10.439, -4.532], [-10.439, 10.439, -4.532], [-2.088, 6.264, -4.532], [-6.264, 6.264, -4.532], [-10.439, 14.615, -4.532], [2.088, 6.264, -4.532], [-4.176, 10.439, -2.952], [-8.351, 10.439, -2.952], [0.0, 6.264, -2.952], [-4.176, 6.264, -2.952], [-8.351, 14.615, -2.952], [0.0, 2.088, -2.952], [-8.351, 8.351, -1.374], [-8.351, 12.527, -1.374], [-4.176, 4.176, -1.374], [-4.176, 8.351, -1.374], [0.0, 0.0, -1.374], [0.0, 4.176, -1.374], [-6.264, 12.527, -0.0], [-10.439, 12.527, -0.0], [-2.088, 8.351, -0.0], [-6.264, 8.351, -0.0], [2.088, 4.176, -0.0], [-2.088, 4.176, -0.0], [-6.264, 10.439, 1.374], [-10.439, 10.439, 1.374], [-2.088, 6.264, 1.374], [-6.264, 6.264, 1.374], [-10.439, 14.615, 1.374], [2.088, 6.264, 1.374], [-4.176, 10.439, 2.953], [-8.351, 10.439, 2.953], [0.0, 6.264, 2.953], [-4.176, 6.264, 2.953], [-8.351, 14.615, 2.953], [0.0, 2.088, 2.953], [-8.351, 8.351, 4.532], [-8.351, 12.527, 4.532], [-4.176, 4.176, 4.532], [-4.176, 8.351, 4.532], [0.0, 0.0, 4.532], [0.0, 4.176, 4.532], [-6.264, 12.527, 5.905], [-10.439, 12.527, 5.905], [-2.088, 8.351, 5.905], [-6.264, 8.351, 5.905], [2.088, 4.176, 5.905], [-2.088, 4.176, 5.905], [-6.255, 10.449, 7.313], [-10.377, 10.44, 7.282], [-2.134, 6.31, 7.311], [-6.233, 6.232, 7.335], [-10.442, 14.616, 7.202], [2.043, 6.246, 7.24], [-0.003, 1.947, 8.735], [-8.364, 14.59, 8.746], [0.01, 6.526, 8.875], [-4.169, 6.047, 9.016], [-4.182, 10.362, 8.98], [-8.326, 10.545, 8.971], [-0.475, 4.22, 9.907], [-8.385, 16.524, 10.445], [-4.171, 12.557, 10.447], [-2.999, 4.166, 10.757], [-4.297, 8.145, 10.542], [-8.325, 12.76, 10.578], [1.816, 4.201, 11.541], [-0.255, 2.198, 12.011], [-0.457, 6.048, 12.23], [-6.425, 8.204, 12.122], [-6.198, 12.942, 11.894], [-9.818, 13.092, 12.636], [-2.663, 7.915, 12.467], [-8.3, 10.618, 12.956], [-4.321, 10.274, 12.853], [-7.81, 15.407, 13.242], [-4.648, 5.665, 13.114], [-2.473, 3.743, 13.493], [1.93, 2.722, 13.589], [1.947, 5.424, 13.74], [-0.254, 4.166, 14.412], [-6.143, 11.768, 14.005], [-6.671, 8.319, 15.416], [-2.421, 5.205, 15.527], [-9.433, 13.475, 15.688], [-3.143, 7.862, 15.481], [-0.25, 1.651, 15.702], [0.327, 6.768, 15.819], [-5.912, 13.356, 15.981], [-5.3, 5.742, 15.761], [-4.587, 10.384, 15.754], [-7.474, 15.72, 16.041], [1.885, 3.843, 15.986], [-7.898, 10.943, 15.908], [-4.165, 12.787, 18.125], [-4.944, 7.995, 17.944], [-7.729, 13.401, 18.235], [2.115, 6.255, 18.103], [1.344, 1.545, 18.201], [-1.562, 7.28, 17.939], [-6.279, 10.642, 18.105], [-2.844, 10.101, 17.996], [-9.795, 11.387, 18.298], [-0.145, 4.23, 17.98], [3.412, 3.611, 18.327], [-3.576, 5.207, 18.006], [-4.514, 10.269, 20.419], [-1.216, 9.68, 20.334], [-8.017, 10.945, 20.51], [1.625, 4.126, 20.544], [-7.334, 15.815, 20.62], [-1.765, 4.756, 20.338], [-6.688, 8.195, 20.423], [-3.215, 7.61, 20.296], [-5.955, 13.034, 20.482], [-0.368, 1.999, 20.7], [-9.424, 13.72, 20.593], [0.282, 6.822, 20.206]]}, "structure_relaxed_in_r2scan": {"lattice_angstrom": [[4.176, 4.176, 0.0], [-12.527, 12.527, 0.0], [3.555, -2.033, 39.362]], "species": ["Rh", "Y", "Y", "Rh", "Y", "Rh", "Rh", "Rh", "Y", "Rh", "Y", "Y", "Ga", "Ga", "Rh", "Rh", "Rh", "As", "Rh", "Rh", "Y", "Y", "Y", "Y", "As", "Y", "Y", "As", "As", "As", "As", "Ga", "Y", "Ga", "Ga", "Ga", "Ga", "Ga", "Ga", "Sb", "Sb", "Sb", "Sb", "Sb", "Sb", "Ga", "Ga", "Ga", "Ga", "Ga", "Ga", "As", "As", "As", "As", "As", "As", "Ga", "Ga", "Ga", "Ga", "Ga", "Ga", "Sb", "Sb", "Sb", "Sb", "Sb", "Sb", "Ga", "Ga", "Ga", "Ga", "Ga", "Ga", "As", "As", "As", "As", "As", "As", "Ga", "Ga", "Ga", "Ga", "Ga", "Ga", "Sb", "Sb", "Sb", "Sb", "Sb", "Sb", "Ga", "Ga", "Ga", "Ga", "Ga", "Ga", "As", "As", "As", "As", "As", "As", "Ga", "Ga", "Ga", "Ga", "Ga", "Ga", "Sb", "Sb", "Sb", "Sb", "Sb", "Sb", "Ga", "Ga", "Ga", "Ga", "Ga", "Ga", "As", "Y", "Y", "As", "As", "As", "As", "Y", "Y", "Y", "Y", "As", "Rh", "Rh", "Rh", "Rh", "Y", "Rh", "Y", "Y", "Y", "Y", "Y", "Rh", "Rh", "Rh", "Rh", "Rh", "Rh", "Rh", "Rh", "Rh", "Rh", "Rh", "Y", "Y", "Y", "Y", "Y", "Y", "Rh", "Rh", "Rh", "Rh", "Rh", "Rh", "Y", "Y", "Y", "Y", "Y", "Y"], "cartesian_positions_angstrom": [[-1.672, 9.028, -16.637], [-9.787, 12.595, -16.613], [-2.999, 11.414, -16.812], [-5.048, 9.341, -16.648], [3.467, 4.749, -16.489], [1.318, 2.802, -16.44], [-8.574, 9.923, -16.488], [-1.905, 3.043, -16.269], [-0.183, 5.477, -16.358], [-7.675, 14.587, -16.435], [-6.402, 11.96, -16.479], [-3.511, 6.848, -16.363], [-3.899, 4.09, -15.343], [-6.817, 9.457, -14.809], [-5.75, 7.213, -14.48], [-1.964, 5.092, -14.251], [1.714, 4.729, -14.186], [-11.03, 12.65, -14.057], [-1.784, 7.96, -14.133], [-8.38, 12.296, -14.082], [-9.223, 14.973, -13.962], [-0.333, 2.731, -13.858], [-9.896, 9.922, -13.796], [-3.916, 9.722, -13.778], [-6.29, 11.323, -13.05], [-4.101, 6.027, -12.688], [0.111, 6.431, -12.675], [-6.532, 7.79, -12.155], [2.597, 4.589, -11.866], [-1.894, 4.267, -11.772], [-2.173, 8.167, -11.713], [-11.493, 12.808, -11.628], [-8.371, 12.495, -11.353], [-6.432, 14.698, -10.766], [-6.374, 9.928, -10.892], [2.146, 2.376, -10.668], [-2.224, 10.259, -10.39], [-1.91, 2.291, -10.256], [-2.071, 6.197, -10.191], [-8.444, 10.398, -9.039], [-8.349, 14.624, -8.891], [-4.403, 10.382, -8.987], [-4.267, 6.244, -8.8], [0.086, 6.275, -8.77], [0.202, 2.164, -8.801], [-8.381, 8.302, -7.347], [-8.348, 12.471, -7.326], [-4.18, 4.189, -7.229], [-4.192, 8.39, -7.29], [0.015, 0.013, -7.28], [0.014, 4.189, -7.209], [-6.264, 12.527, -5.906], [-10.439, 12.527, -5.906], [-2.088, 8.351, -5.906], [-6.264, 8.351, -5.906], [2.088, 4.176, -5.906], [-2.088, 4.176, -5.906], [-6.264, 10.439, -4.532], [-10.439, 10.439, -4.532], [-2.088, 6.264, -4.532], [-6.264, 6.264, -4.532], [-10.439, 14.615, -4.532], [2.088, 6.264, -4.532], [-4.176, 10.439, -2.952], [-8.351, 10.439, -2.952], [0.0, 6.264, -2.952], [-4.176, 6.264, -2.952], [-8.351, 14.615, -2.952], [0.0, 2.088, -2.952], [-8.351, 8.351, -1.374], [-8.351, 12.527, -1.374], [-4.176, 4.176, -1.374], [-4.176, 8.351, -1.374], [0.0, 0.0, -1.374], [0.0, 4.176, -1.374], [-6.264, 12.527, -0.0], [-10.439, 12.527, -0.0], [-2.088, 8.351, -0.0], [-6.264, 8.351, -0.0], [2.088, 4.176, -0.0], [-2.088, 4.176, -0.0], [-6.264, 10.439, 1.374], [-10.439, 10.439, 1.374], [-2.088, 6.264, 1.374], [-6.264, 6.264, 1.374], [-10.439, 14.615, 1.374], [2.088, 6.264, 1.374], [-4.176, 10.439, 2.953], [-8.351, 10.439, 2.953], [0.0, 6.264, 2.953], [-4.176, 6.264, 2.953], [-8.351, 14.615, 2.953], [0.0, 2.088, 2.953], [-8.351, 8.351, 4.532], [-8.351, 12.527, 4.532], [-4.176, 4.176, 4.532], [-4.176, 8.351, 4.532], [0.0, 0.0, 4.532], [0.0, 4.176, 4.532], [-6.264, 12.527, 5.905], [-10.439, 12.527, 5.905], [-2.088, 8.351, 5.905], [-6.264, 8.351, 5.905], [2.088, 4.176, 5.905], [-2.088, 4.176, 5.905], [-6.253, 10.452, 7.313], [-10.391, 10.439, 7.294], [-2.126, 6.313, 7.298], [-6.252, 6.232, 7.327], [-10.447, 14.62, 7.212], [2.05, 6.237, 7.245], [-0.007, 2.021, 8.759], [-8.38, 14.618, 8.758], [0.008, 6.512, 8.844], [-4.173, 6.063, 8.952], [-4.183, 10.369, 8.977], [-8.32, 10.56, 8.944], [-0.563, 4.264, 9.995], [-8.366, 16.589, 10.424], [-4.159, 12.584, 10.426], [-3.185, 4.154, 10.716], [-4.317, 8.144, 10.516], [-8.346, 12.754, 10.573], [1.861, 4.247, 11.521], [-0.24, 2.25, 12.068], [-0.526, 5.988, 12.391], [-6.416, 8.189, 12.111], [-6.193, 13.042, 11.8], [-9.776, 13.078, 12.664], [-2.705, 7.907, 12.45], [-8.28, 10.586, 13.039], [-4.343, 10.298, 12.864], [-7.742, 15.386, 13.21], [-4.661, 5.642, 13.083], [-2.47, 3.759, 13.613], [1.971, 2.751, 13.521], [1.95, 5.389, 13.729], [-0.217, 4.138, 14.478], [-6.13, 11.864, 13.911], [-6.632, 8.292, 15.42], [-2.364, 5.245, 15.585], [-9.392, 13.464, 15.669], [-3.097, 7.867, 15.458], [-0.207, 1.591, 15.718], [0.385, 6.724, 15.909], [-5.889, 13.254, 16.011], [-5.237, 5.764, 15.732], [-4.584, 10.388, 15.702], [-7.433, 15.651, 16.012], [1.947, 3.806, 15.968], [-7.874, 10.9, 15.887], [-4.16, 12.771, 18.155], [-4.913, 7.971, 17.973], [-7.723, 13.38, 18.26], [2.149, 6.191, 18.146], [1.36, 1.519, 18.238], [-1.538, 7.282, 17.976], [-6.265, 10.588, 18.095], [-2.826, 10.082, 17.983], [-9.792, 11.375, 18.28], [-0.148, 4.174, 17.986], [3.421, 3.572, 18.323], [-3.561, 5.227, 18.026], [-4.522, 10.262, 20.444], [-1.182, 9.661, 20.364], [-8.001, 10.917, 20.506], [1.636, 4.076, 20.547], [-7.312, 15.783, 20.647], [-1.767, 4.756, 20.362], [-6.657, 8.167, 20.432], [-3.191, 7.623, 20.328], [-5.938, 12.994, 20.479], [-0.372, 1.989, 20.713], [-9.412, 13.68, 20.629], [0.29, 6.812, 20.237]]}}], "notes_on_the_results": {"notes": ["in cell 1 the two interfaces together are rich in the semiconductor's anions, as the search could choose among a face's endings and add atoms; a real contact with fewer to draw on could have another barrier", "the chemical potentials given are in the middle of the range that the two crystals allow; the search could add or remove atoms at those, as if from a reservoir, and the interface energy includes what that gained; had the two crystals been their only source, with pure elements left over, the same cells would give about 0.4 J/m², or less if those elements reacted in turn", "at electron barriers under 0.19 eV the Fermi level is inside r²SCAN's own conduction band, whose electrons may hold the barrier up", "in all of its cells the two crystals have mixed, so the interface isn't abrupt: the barrier there is that of the mixed layer found, and not of the contact's own crystal and face, and the interface energy includes the heat of that reaction, as far as this thin cell and short search let it go"]}, "run_times": ["structure search with the learned potential PET-MAD, 4 runs (156 to 183 atoms): 515 to 683 s each on 16 vCPUs (AMD EPYC).", "r²SCAN relaxation in our DFT code, 3 runs (170 to 183 atoms): 157 to 311 s each on 60 vCPUs (AMD EPYC).", "r²SCAN single point in our DFT code (170 atoms): 428 s on 60 vCPUs (AMD EPYC).", "r²SCAN single point in our DFT code, 2 runs (175 to 183 atoms): 146 to 185 s each on 60 vCPUs (AMD EPYC)."]}